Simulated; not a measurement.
{"formula": "Na2Tl2B10O17", "space_group": "C2/c", "property": "band gap under pressure", "method": {"name": "r²SCAN, from cells of slightly less and more volume with the shape and atoms relaxed, at 0 K", "program": "dft", "known_error": "In our tests of r²SCAN on nine mostly stiff crystals without moments, the gap's dE/d ln V was on average 1.0 eV from the measured one and its dE/dP 7 meV per GPa, though a soft crystal's error per GPa can be many times that."}, "notes": ["The slopes leave out spin–orbit coupling, which can change them.", "The remaining notes are on the crystal's structure and ground state.", "The gap in r²SCAN is typically 20 to 30% too narrow, by our tests.", "With spin–orbit coupling a gap in r²SCAN is usually too narrow, so it needn't be nearer the real one than the gap without."], "caution": "Some of these results are doubtful; see the notes after them.", "structure": {"cell": {"a": 21.852, "b": 6.469, "c": 10.936, "beta": 105.78}, "sites": [["Na", "8f", 0.2335, 0.0451, 0.1851], ["Tl", "8f", 0.0711, 0.1885, 0.0779], ["B", "8f", 0.0553, 0.3146, 0.7365], ["B", "8f", 0.1443, 0.3308, 0.6389], ["B", "8f", 0.1547, 0.1322, 0.8449], ["B", "8f", 0.1648, 0.2313, 0.4315], ["B", "8f", 0.1832, 0.4175, 0.0044], ["O", "4e", 0, 0.5991, 0.25], ["O", "8f", 0.0795, 0.3866, 0.6427], ["O", "8f", 0.0851, 0.1656, 0.8198], ["O", "8f", 0.1404, 0.1891, 0.5302], ["O", "8f", 0.1688, 0.0906, 0.3421], ["O", "8f", 0.1753, 0.4709, 0.1197], ["O", "8f", 0.1808, 0.2314, 0.7526], ["O", "8f", 0.1834, 0.213, 0.9758], ["O", "8f", 0.1872, 0.43, 0.4177]], "relaxed_in": "r²SCAN", "starting_structure": "a measured one from the Crystallography Open Database"}, "values": {"gap_slope_with_pressure_meV_per_GPa": null, "gap_slope_with_log_volume_eV": null, "least_direct_gap_slope_with_log_volume_eV": null, "hydrostatic_bulk_modulus_GPa": 18.5}, "ground_state": {"method": "r²SCAN", "program": "dft", "energy_above_hull_meV_per_atom": 0, "band_gap_eV": 4.69, "band_gap_with_spin_orbit_eV": 4.34, "magnetic_order": "none"}, "notes_on_the_results": {"notes": ["With 2% less and more volume (steps of 0.02 in ln V), and the shape and atoms relaxed, the pressure changes by +0.41 and −0.33 GPa, which is a bulk modulus of 18.5 GPa. Each 1% of volume changes a by 0.41%, b by 0.17% and c by 0.21%, and the angles too.", "The r²SCAN gap changes by −27 meV when squeezed and by +8 meV when stretched. Those make no single slope. The squeezed side alone gives a dE/d ln V of 1.37 eV and the stretched side 0.38, and neither counts as a result.", "The least direct gap changes by −27 meV when squeezed and by +43 meV when stretched. Those make no single slope. The squeezed side alone gives a dE/d ln V of 1.37 eV and the stretched side 2.14, and neither counts as a result.", "The remaining notes are on the crystal's structure and ground state.", "The ground state's band edges weren't searched for again with spin–orbit coupling, so its gap with that may be too wide."]}, "run_times": {"this_property": ["r²SCAN relaxation in a fixed cell, 7 runs (62 atoms, 72 k-points): from 57 s (4 steps) to 2.7 min (7 steps) on 16 vCPUs (Intel Xeon), summing to 13 min.", "r²SCAN single point with band energies, 3 runs (62 atoms, 16 k-points): from 20 s (bands at 27 k-points) to 35 s (bands at 26 k-points) on 16 vCPUs (Intel Xeon), summing to 77 s.", "Together these used 3.9 vCPU-hours."]}}